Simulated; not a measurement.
{"property": "hyperfine couplings of a paramagnetic defect, as ESR and ENDOR would see them", "host": "wurtzite GaN", "formula": "GaN", "defect": "Ga on a site of N", "symbol": "Ga_N", "charge": 0, "spin_S": "1", "method": "Every coupling is calculated by DFT, and not measured, in the plane-wave PAW program VASP 6.6.1 (a patched build), with the tensors as in Szász, Hornos, Marsman and Gali (Phys. Rev. B 88, 075202). Each is under its method's name: the screened hybrid HSE06; DD-PBE0, an unscreened hybrid with a share of 1/ε∞ = 0.184 of exact exchange (with ε∞ from r²SCAN in our DFT code); the meta-GGA r²SCAN; or the GGA PBEsol. With less exact exchange a trapped carrier tends to spread further. The cell has 156 sites, on r²SCAN's lattice from our DFT code, with one mean-value k-point, a cutoff of 405 eV and the PAW files Ga_d_GW and N. The starting structure and the spin came from an earlier search over sites, shapes and spins, in r²SCAN and HSE06 in our DFT code. HSE06 relaxed it at that spin, aiming at forces under 0.05 eV/Å. Each method was then made self-consistent at that one structure and spin, from HSE06's orbitals. To show the one k-point's error, which is probably smaller in the hybrids, PBEsol was also run on a 2×2×2 Monkhorst–Pack mesh. The contact term includes VASP's perturbative term for the core's polarisation at N, which VASP finds with a GGA's potential in every method. It leaves out the frozen core's polarisation at Ga. No zero-field splitting is given, since this method can't give one for spins on heavier atoms or on separate anions. The calculation is scalar-relativistic, with no spin–orbit coupling, and so has no g shift and no orbital term. It has no vibrations either. Nuclear spins, moments and abundances are from EasySpin's table, after Stone (IAEA INDC(NDS)-0658 and 0650).", "lab_check": "For nuclei other than transition-metal guests' own, the method passed its check against 73 measured couplings of 45 centres: HSE06's median error in a coupling's size was 7%, with 65 within 30%. DD-PBE0's was 7%, r²SCAN's 10% and PBEsol's 19%. HSE06's median error in 16 measured quadrupole couplings' sizes was 8%, and 58 of 71 centres had the point group of their source's model. Signs weren't checked, and many of the measured values were read from abstracts or from others' tables. Another 8 measured centres have no finished calculation.", "known_error": "In tests in HSE06 on a few centres, the largest coupling of the atom with the most spin changed by up to 7% in a cell twice as large (5 centres, in SiC, AlN, Si₃N₄ and HfO₂), by up to 3% with a higher cutoff and finer grids (9 centres), and by under 1% when relaxed further (10). In the first two of those tests, weaker couplings changed by up to 11% and 6%. All of those were at the Γ point. For five more centres in smaller cells of InGaZnO₄, In₂O₃ and ZnO, three of them at a mean-value point, the higher cutoff and finer grids changed none by over 4%. In narrower gaps the spin reaches further, and the errors are larger: for Se⁺ in Si, in PBEsol, 512 sites on a mesh changed the nearest Si's coupling by about 20%, and a weaker one by over a factor of two. Each PAW file was tested on a few small radicals or free ions, against all-electron X2C in PySCF in the same functional, with the coupling's operator by our own code. Each isotope below has VASP's error in a for the worst test with s-like spin, and for the worst with pure p or d spin, whose a comes from polarisation alone, where there was such a test. Those errors are percentages of the all-electron HSE06 value, and a positive one lies on the side away from zero. With p or d spin, much of r²SCAN's and PBEsol's difference from HSE06 in a is this error in the core's treatment, so b and the atoms' spins compare the functionals more fairly. The field gradients weren't tested in that way. Quadrupole couplings of B, Zn, Ga, Ge and In may be somewhat off. Searching 47 defects again, with three times the random moves, found a state that was over 0.1 eV lower at 5 of their 154 stable charges (3%), all in oxides.", "definitions": "Couplings are for H = S·A·I, with the state's whole spin S, and include the sign of the isotope's magnetic moment. The isotropic part a is the contact term. The axial part b is half of the dipolar principal value of largest size, so an axial tensor has a + 2b along its axis and a − b across it. At g = 2, 28.0 MHz splits a line by 1 mT. Vzz is the electric field gradient's principal value of largest size, and η is |Vxx − Vyy|/|Vzz|. In the methods other than HSE06, b and Vzz are from the principal values whose axes lie nearest to HSE06's. An atom's spin is the net spin, in electrons, of all the space that is nearer to it than to any other atom, so a vacancy's is shared among its neighbours. The parts by angular momentum are those within its PAW sphere, which misses much of a diffuse orbital and can take in some of a neighbour's. Places are in Å from the defect's middle. They and the axes are in the Cartesian frame of the primitive cell below. A small v is a vacancy.", "notes": ["Another state, with S = 0, was relaxed too, and in HSE06 lies 0.23 eV above this one."], "structure_in_HSE06": {"in_words": "One Ga lies on a 4-fold site of N, with 4 Ga at 2.22 to 2.31 Å.", "atoms_as_element_x_y_z_spin": ["Ga 0.00 0.00 0.00 0.69", "Ga -0.01 0.02 -2.22 0.01", "Ga 0.00 -2.11 0.90 0.19", "Ga 1.84 1.05 0.89 0.19", "Ga -1.85 1.06 0.88 0.19"]}, "spin_on_all_atoms_by_element": {"HSE06": {"Ga": 1.34, "N": 0.65}, "DD-PBE0": {"Ga": 1.33, "N": 0.67}, "r²SCAN": {"Ga": 1.3, "N": 0.7}, "PBEsol": {"Ga": 1.28, "N": 0.72}, "PBEsol on the mesh": {"Ga": 1.27, "N": 0.73}}, "isotopes": {"⁶⁹Ga": {"I": "3/2", "γ/2π_MHz/T": 10.248, "Q_barn": 0.171, "natural_abundance_percent": 60.108, "tests_on_radicals": {"with s-like spin": {"all_electron_a_in_HSE06_MHz": 1783, "VASP's_error_percent": {"HSE06": -1, "r²SCAN": -3, "PBEsol": 0}}, "with pure p spin": {"all_electron_a_in_HSE06_MHz": -310, "VASP's_error_percent": {"HSE06": 22, "r²SCAN": 31, "PBEsol": 5}}, "VASP's_error_in_b_in_HSE06_percent": -2}}, "¹⁴N": {"I": "1", "γ/2π_MHz/T": 3.078, "Q_barn": 0.02044, "natural_abundance_percent": 99.632, "tests_on_radicals": {"with s-like spin": {"all_electron_a_in_HSE06_MHz": 127, "VASP's_error_percent": {"HSE06": 2, "r²SCAN": 13, "PBEsol": 5}}, "with pure p spin": {"all_electron_a_in_HSE06_MHz": 26.2, "VASP's_error_percent": {"HSE06": 6, "r²SCAN": 67, "PBEsol": 22}}, "VASP's_error_in_b_in_HSE06_percent": 3}}}, "about_the_shells": "No symmetry was imposed on the runs. The approximate point group has those of the crystal's operations that keep the nearby atoms within 0.07 Å (0.2 Å in a flexible network, if its bonds match), and the main spins and their couplings within 15%, in HSE06 or on a mesh if one was run. Spins and tensors are averaged over it, since the supercell and its k-point often have less symmetry than the defect. Where they split like nuclei by more than that, the group found is too low. A shell is the nuclei of one element that lie about as far from the defect's middle and whose principal values match within about 5% of the largest, by symmetry or by chance. Its values are their mean, and its place, neighbours and axis are those of one of them. Only the defect's own atoms, those with the most spin and the most strongly coupled are given, and none that lies nearly as close to the defect's image in the next cell. The values are for one frozen structure, whose spin can be gathered on fewer atoms than ESR finds. A real centre that hops or tunnels between like distortions shows their average, and one on another of the host's sites may differ.", "approximate_point_group": "C3v", "shells": [{"nucleus": "⁶⁹Ga", "count": 1, "role": "the defect's own and the one with the most spin in HSE06", "place_Å": "0.00 0.00 0.00", "neighbours": "4 Ga at 2.22 to 2.31 Å", "spin_on_each_atom": {"HSE06": 0.689, "DD-PBE0": 0.676, "r²SCAN": 0.666, "PBEsol": 0.626, "PBEsol on the mesh": 0.627}, "spin_in_its_sphere_in_HSE06": {"s": 0.002, "p": 0.479, "d": 0.008}, "axial_b_MHz": {"HSE06": -69.3, "DD-PBE0": -68.4, "r²SCAN": -69.3, "PBEsol": -63.2, "PBEsol on the mesh": -63.3}, "principal_values_in_HSE06_MHz": [-236, -27.7, -27.7], "axis_of_b_in_HSE06": "0.00 0.00 1.00", "quadrupole_coupling_eQVzz/h_MHz": {"HSE06": -86.4, "DD-PBE0": -85.2, "r²SCAN": -83.5, "PBEsol": -79.2, "PBEsol on the mesh": -78.0}, "η_in_HSE06": 0.0}, {"nucleus": "⁶⁹Ga", "count": 3, "place_Å": "1.84 1.05 0.89", "from_the_nearest_atom_with_the_most_spin_Å": 2.3, "neighbours": "3 N at 1.92 to 1.94 Å and 1 Ga at 2.30 Å", "spin_on_each_atom": {"HSE06": 0.195, "DD-PBE0": 0.191, "r²SCAN": 0.186, "PBEsol": 0.178, "PBEsol on the mesh": 0.178}, "spin_in_its_sphere_in_HSE06": {"s": 0.029, "p": 0.1, "d": 0.02}, "isotropic_a_MHz": {"HSE06": 259, "DD-PBE0": 251, "r²SCAN": 241, "PBEsol": 236, "PBEsol on the mesh": 235}, "axial_b_MHz": {"HSE06": 34.8, "DD-PBE0": 34.3, "r²SCAN": 34.3, "PBEsol": 31.6, "PBEsol on the mesh": 31.7}, "principal_values_in_HSE06_MHz": [329, 224, 224], "axis_of_b_in_HSE06": "0.81 0.47 0.37", "quadrupole_coupling_eQVzz/h_MHz": {"HSE06": 19.1, "DD-PBE0": 18.9, "r²SCAN": 17.6, "PBEsol": 18.2, "PBEsol on the mesh": 18.1}, "η_in_HSE06": 0.47}, {"nucleus": "⁶⁹Ga", "count": 1, "place_Å": "-0.01 0.02 -2.22", "from_the_nearest_atom_with_the_most_spin_Å": 2.22, "neighbours": "3 N at 1.96 to 1.97 Å and 1 Ga at 2.22 Å", "spin_on_each_atom": {"HSE06": 0.006, "DD-PBE0": 0.007, "r²SCAN": 0.005, "PBEsol": 0.012, "PBEsol on the mesh": 0.012}, "spin_in_its_sphere_in_HSE06": {"s": -0.008, "p": -0.01, "d": 0.008}, "isotropic_a_MHz": {"HSE06": -78.2, "DD-PBE0": -74.2, "r²SCAN": -72.0, "PBEsol": -61.1, "PBEsol on the mesh": -61.2}, "axial_b_MHz": {"HSE06": -1.38, "DD-PBE0": -1.17, "r²SCAN": -1.4, "PBEsol": -0.42, "PBEsol on the mesh": -0.42}, "principal_values_in_HSE06_MHz": [-81.0, -76.8, -76.8], "axis_of_b_in_HSE06": "0.00 0.00 1.00", "quadrupole_coupling_eQVzz/h_MHz": {"HSE06": -24.0, "DD-PBE0": -23.6, "r²SCAN": -23.4, "PBEsol": -21.4, "PBEsol on the mesh": -20.9}, "η_in_HSE06": 0.0}, {"nucleus": "⁶⁹Ga", "count": 6, "place_Å": "4.84 0.93 0.73", "from_the_nearest_atom_with_the_most_spin_Å": 4.98, "neighbours": "4 N at 1.93 to 1.96 Å", "spin_on_each_atom": {"HSE06": 0.009, "DD-PBE0": 0.009, "r²SCAN": 0.009, "PBEsol": 0.01, "PBEsol on the mesh": 0.01}, "spin_in_its_sphere_in_HSE06": {"s": 0.003, "p": 0.005, "d": 0.002}, "isotropic_a_MHz": {"HSE06": 23.5, "DD-PBE0": 25.2, "r²SCAN": 27.2, "PBEsol": 31.5, "PBEsol on the mesh": 29.6}, "axial_b_MHz": {"HSE06": 1.87, "DD-PBE0": 1.92, "r²SCAN": 2.04, "PBEsol": 2.06, "PBEsol on the mesh": 2.07}, "principal_values_in_HSE06_MHz": [27.3, 21.9, 21.5], "axis_of_b_in_HSE06": "0.66 0.62 0.42", "quadrupole_coupling_eQVzz/h_MHz": {"HSE06": -5.78, "DD-PBE0": -5.75, "r²SCAN": -5.66, "PBEsol": -5.6, "PBEsol on the mesh": -5.6}, "η_in_HSE06": 0.46}, {"nucleus": "¹⁴N", "count": 6, "place_Å": "-1.64 2.81 0.09", "from_the_nearest_atom_with_the_most_spin_Å": 3.25, "neighbours": "4 Ga at 1.93 to 1.97 Å", "spin_on_each_atom": {"HSE06": 0.074, "DD-PBE0": 0.074, "r²SCAN": 0.077, "PBEsol": 0.075, "PBEsol on the mesh": 0.076}, "spin_in_its_sphere_in_HSE06": {"s": 0.008, "p": 0.046}, "isotropic_a_MHz": {"HSE06": 10.4, "DD-PBE0": 10.3, "r²SCAN": 11.4, "PBEsol": 10.0, "PBEsol on the mesh": 9.73}, "core's_part_of_a_in_HSE06_MHz": -1.62, "axial_b_MHz": {"HSE06": 1.82, "DD-PBE0": 1.83, "r²SCAN": 1.91, "PBEsol": 1.77, "PBEsol on the mesh": 1.79}, "principal_values_in_HSE06_MHz": [14.0, 8.59, 8.56], "axis_of_b_in_HSE06": "-0.45 0.89 -0.07", "quadrupole_coupling_eQVzz/h_MHz": {"HSE06": 0.39, "DD-PBE0": 0.39, "r²SCAN": 0.38, "PBEsol": 0.35, "PBEsol on the mesh": 0.35}, "η_in_HSE06": 0.6}, {"nucleus": "⁶⁹Ga", "count": 3, "place_Å": "0.00 3.66 0.74", "from_the_nearest_atom_with_the_most_spin_Å": 3.73, "neighbours": "4 N at 1.95 to 1.96 Å", "spin_on_each_atom": {"HSE06": 0.0, "DD-PBE0": 0.0, "r²SCAN": -0.001, "PBEsol": 0.001, "PBEsol on the mesh": 0.001}, "spin_in_its_sphere_in_HSE06": {"s": -0.001, "p": -0.002}, "isotropic_a_MHz": {"HSE06": -10.2, "DD-PBE0": -9.81, "r²SCAN": -10.4, "PBEsol": -9.37, "PBEsol on the mesh": -9.29}, "axial_b_MHz": {"HSE06": 0.24, "DD-PBE0": 0.24, "r²SCAN": 0.24, "PBEsol": 0.27, "PBEsol on the mesh": 0.26}, "principal_values_in_HSE06_MHz": [-10.6, -10.2, -9.68], "axis_of_b_in_HSE06": "0.00 1.00 -0.07", "quadrupole_coupling_eQVzz/h_MHz": {"HSE06": 3.61, "DD-PBE0": 3.6, "r²SCAN": 3.57, "PBEsol": 3.51, "PBEsol on the mesh": 3.52}, "η_in_HSE06": 0.83}, {"nucleus": "¹⁴N", "count": 3, "place_Å": "1.64 0.95 2.80", "from_the_nearest_atom_with_the_most_spin_Å": 3.39, "neighbours": "4 Ga at 1.92 to 1.97 Å", "spin_on_each_atom": {"HSE06": 0.032, "DD-PBE0": 0.033, "r²SCAN": 0.034, "PBEsol": 0.035, "PBEsol on the mesh": 0.035}, "spin_in_its_sphere_in_HSE06": {"s": 0.002, "p": 0.021}, "isotropic_a_MHz": {"HSE06": 3.01, "DD-PBE0": 3.01, "r²SCAN": 3.46, "PBEsol": 2.99, "PBEsol on the mesh": 2.83}, "core's_part_of_a_in_HSE06_MHz": -0.77, "axial_b_MHz": {"HSE06": 0.93, "DD-PBE0": 0.94, "r²SCAN": 0.99, "PBEsol": 0.94, "PBEsol on the mesh": 0.95}, "principal_values_in_HSE06_MHz": [4.87, 2.12, 2.05], "axis_of_b_in_HSE06": "0.47 0.27 0.84", "quadrupole_coupling_eQVzz/h_MHz": {"HSE06": 0.53, "DD-PBE0": 0.53, "r²SCAN": 0.53, "PBEsol": 0.5, "PBEsol on the mesh": 0.5}, "η_in_HSE06": 0.99}, {"nucleus": "¹⁴N", "count": 3, "place_Å": "-1.67 0.96 -2.65", "from_the_nearest_atom_with_the_most_spin_Å": 3.28, "neighbours": "4 Ga at 1.91 to 1.96 Å", "spin_on_each_atom": {"HSE06": 0.013, "DD-PBE0": 0.014, "r²SCAN": 0.015, "PBEsol": 0.016, "PBEsol on the mesh": 0.016}, "spin_in_its_sphere_in_HSE06": {"p": 0.008}, "isotropic_a_MHz": {"HSE06": 1.0, "DD-PBE0": 1.01, "r²SCAN": 1.22, "PBEsol": 1.13, "PBEsol on the mesh": 1.02}, "core's_part_of_a_in_HSE06_MHz": -0.29, "axial_b_MHz": {"HSE06": 0.36, "DD-PBE0": 0.37, "r²SCAN": 0.4, "PBEsol": 0.39, "PBEsol on the mesh": 0.4}, "principal_values_in_HSE06_MHz": [1.72, 0.68, 0.6], "axis_of_b_in_HSE06": "0.56 -0.32 0.77", "quadrupole_coupling_eQVzz/h_MHz": {"HSE06": -0.92, "DD-PBE0": -0.92, "r²SCAN": -0.92, "PBEsol": -0.86, "PBEsol on the mesh": -0.84}, "η_in_HSE06": 0.67}], "agreement_between_methods": {"about": "Each is against HSE06. The overlap is 1 − Σ|s − s′|/Σ(|s| + |s′|) over all atoms, and is 1 where their spins are the same. The counts and the mean are over the shells above that have a principal value of 5 MHz or more in HSE06, and the mean is of the changes' sizes, in the principal value whose axis lies nearest to that of HSE06's largest.", "DD-PBE0": {"overlap_of_the_atoms'_spins": 0.99, "shells_with_the_same_sign_of_a": "6 of 6", "same_strongest_shell": true, "mean_change_in_the_largest_principal_value_percent": 3}, "r²SCAN": {"overlap_of_the_atoms'_spins": 0.97, "shells_with_the_same_sign_of_a": "6 of 6", "same_strongest_shell": true, "mean_change_in_the_largest_principal_value_percent": 7}, "PBEsol": {"overlap_of_the_atoms'_spins": 0.94, "shells_with_the_same_sign_of_a": "6 of 6", "same_strongest_shell": true, "mean_change_in_the_largest_principal_value_percent": 19}}, "host_crystal": {"space_group": "P6_3mc", "primitive_cell_Å": ["3.1839 0.0000 0.0000", "-1.5920 2.7574 0.0000", "0.0000 0.0000 5.1846"], "supercell_matrix": [[3, -1, 1], [-2, -3, 2], [1, -2, -2]], "nearest_image_Å": 12.6}, "run_times": ["a rough start in PBEsol or PBEsol+U, an HSE06 relaxation, and the couplings in HSE06 and then in the three other methods, and in PBEsol on a mesh, in VASP (156 atoms): 8,360 s on 32 vCPUs (Intel Xeon).", "a rough start in PBEsol or PBEsol+U and an HSE06 relaxation of the other state, in VASP (156 atoms): 5,585 s on 32 vCPUs (AMD EPYC)."]}